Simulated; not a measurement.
{"material": "AlN with Mg on 8.33% of the cation sites and Si on 8.33% of the cation sites, as a (0001) film at +1% biaxial strain", "series": ["AlN with 4 Mg on cation sites and 4 X on cation sites, in a cell of 48 formula units, as a film at +1% strain: the element X changes", "AlN with 4 Mg on cation sites and 4 Si on cation sites, in a cell of 48 formula units, as a film: the strain changes", "AlN with 4 X on cation sites and 4 Si on cation sites, in a cell of 48 formula units, as a film at +1% strain: the element X changes", "AlN with n Mg on cation sites and n Si on cation sites, in a cell of 48 formula units, as a film at +1% strain: the number n changes"], "method": "Plane-wave PAW DFT in our DFT code, with static nuclei, in a neutral periodic cell of 48 formula units, Al40Mg4Si4N48. Structures were searched with the learned potential PET-MAD, which also proposed the steps, and relaxed on r²SCAN+rVV10's forces at the k-point (¼, ¼, ¼). Values in r²SCAN, PBEsol and LDA are each relaxed again in that functional, on its own lattice, and HSE06's are single points on the r²SCAN+rVV10 structures. Energies, gaps and charges are taken on four k-points that include Γ, after a search for lower electronic states, which also tries spin in the main method, and in the others if the gap is narrow. A gap is between the last filled and the first empty level there, a defect's included. The smooth cutoff is centred at 570 eV, or 510 eV in HSE06. The film is a bulk cell with no surfaces, whose plane is held at this strain from the same composition's stress-free wurtzite phase (positive is tensile). Its height is free. The cations are in one fixed quasi-random arrangement. Coordinations are Hoppe's effective ones, with their weighted bond lengths. The dopants' and vacancies' sites aren't searched again in the reversed state, so it can differ in energy. Uniform reversal is a climbing elastic band on which the columns of atoms along c are held in step. The atoms are otherwise free. A barrier is its top over the starting state. That top wasn't tested for a second unstable direction, so a lower way may lie beside it. The polarisation is half the charge that a reversal moves along c, by Berry phases. Those phases, and the images' and the reversed state's energies, are at (¼, ¼, ¼). The steepest slope is the field along c at which the band's own path would run downhill throughout. Nothing is relaxed in a field, so it only estimates the intrinsic coercive field. Real films switch by nuclei and moving walls, at lower fields. The free path holds no atoms, and its barrier depends on the cell's size. It was searched with PET-MAD, on which its way between the saddles rests. The other methods have only the saddle that is highest in the main one.", "known_errors": ["The checks against measurements give mean differences, for r²SCAN+rVV10 unless another method is named. Our marks were set beforehand. A value's is in brackets, and changes between compositions or stresses have to be within 50% of their size, with 80% going the right way.", "The polarisation, against the remanent one of AlScN, AlBN, AlYN, AlGdN, GaScN and ZnMgO films: 7% off on 15 values (mark 10%); the changes are 37% off; 6 of 6 go the right way. This met our marks.", "The steepest slope of a uniform reversal's energy against its polarisation, in stress-free cells, against alloy films' coercive fields: 4.0 times as large on 9 values (mark 50%). This missed our marks. In clamped AlScN it's 6 times. Films switch by nuclei and moving walls.", "That slope's relative changes, against those of coercive fields: the changes are 39% off; 12 of 14 go the right way. This met our marks.", "Barriers have no measured values. Other dopants weren't checked, nor the effects of vacancies.", "VASP's r²SCAN+rVV10 differs by 1% on 6 barriers (of 228 meV per formula unit on average).", "In undoped crystals, on 24 barriers (of 409 meV per formula unit on average), the differences from the RPA are 3% for r²SCAN+rVV10, 4% for r²SCAN, 8% for PBEsol, 4% for LDA and 2% for HSE06.", "The free path is searched twice, the second time harder, and the lower sound one is kept. ", "Our DFT code warns that the Berry phases' mesh is coarse, but 2×2×4 k-points changed 7 polarisations by 0.2% at most.", "Another quasi-random arrangement of the dopants changed 12 uniform barriers by 4% on average, and 19 meV per formula unit at most."], "starting_state": {"r²SCAN+rVV10": {"a_A": 3.14, "c_A": 4.952, "c_over_a": 1.577, "mean_u": 0.3845, "least_and_most_buckling_of_a_column_A": [0.47, 0.66], "volume_per_cation_site_A3": 21.15, "by_element": {"Al": {"coordination": 3.9, "bond_A": 1.895, "bader_charge_e": 2.5}, "Mg": {"coordination": 4.0, "bond_A": 2.036, "bader_charge_e": 1.69}, "Si": {"coordination": 3.9, "bond_A": 1.786, "bader_charge_e": 3.13}, "N": {"coordination": 3.8, "bond_A": 1.889, "bader_charge_e": -2.48}}, "mean_stress_in_the_plane_GPa": 4.4}, "gap_eV": {"r²SCAN+rVV10": 4.02, "HSE06": 4.79}}, "uniform_reversal": {"by the layered hexagonal structure": {"motion": "Each buckled layer flattens, and buckles the other way.", "barrier_meV_per_formula_unit": {"r²SCAN+rVV10": 346.3, "r²SCAN": 353.6, "PBEsol": 310.1, "LDA": 312.2, "HSE06": 344.1}, "polarisation_uC_per_cm2": {"r²SCAN+rVV10": 130.4, "r²SCAN": 130.3, "PBEsol": 129.1, "LDA": 131.1}, "steepest_slope_as_a_field_there_and_back_MV_per_cm": {"r²SCAN+rVV10": [34.3, 34.6], "r²SCAN": [34.8, 35.0], "PBEsol": [30.8, 31.0], "LDA": [31.7, 31.7]}, "reversed_state's_energy_meV_per_formula_unit": {"r²SCAN+rVV10": 2.1, "r²SCAN": 2.2, "PBEsol": 2.0, "LDA": 2.0}, "r²SCAN+rVV10": {"anions'_mean_travel_against_the_cations_A": 1.144, "effective_charge_of_an_anion_over_that_travel_e": -3.01, "images": {"charge_switched_uC_per_cm2": [0.0, 8.0, 18.9, 33.9, 56.8, 90.2, 130.2, 169.7, 202.5, 225.4, 241.5, 252.8, 260.9], "energy_meV_per_formula_unit": [0.0, 19.3, 66.6, 133.2, 220.8, 309.2, 346.6, 310.7, 227.7, 142.7, 71.7, 21.8, 2.1], "largest_force_left_eV_per_A": 0.03}}, "top": {"r²SCAN+rVV10": {"a_A": 3.14, "c_A": 4.347, "c_over_a": 1.384, "mean_u": 0.5, "least_and_most_buckling_of_a_column_A": [-0.01, 0.01], "volume_per_cation_site_A3": 18.56, "by_element": {"Al": {"coordination": 3.8, "bond_A": 1.85, "bader_charge_e": 2.53}, "Mg": {"coordination": 4.1, "bond_A": 1.962, "bader_charge_e": 1.7}, "Si": {"coordination": 3.7, "bond_A": 1.759, "bader_charge_e": 3.18}, "N": {"coordination": 3.7, "bond_A": 1.845, "bader_charge_e": -2.51}}, "mean_stress_in_the_plane_GPa": -26.5}, "gap_eV": {"r²SCAN+rVV10": 3.82, "HSE06": 4.53}}}}, "lowest_free_path_found": {"search": "PET-MAD relaxed 10 paths, towards 1 reversed state. The one that was kept, by its r²SCAN+rVV10 top, began as the route by the layered hexagonal structure, taken by single columns. It has 19 high summits in PET-MAD, of which r²SCAN+rVV10 refined 1.", "barrier_meV_per_formula_unit": {"r²SCAN+rVV10": 83.3, "r²SCAN": 80.0, "PBEsol": 81.2, "LDA": 84.1, "HSE06": 80.5}, "r²SCAN+rVV10": {"barrier_eV_per_cell": 4.0, "barrier_over_the_lowest_uniform_one": 0.24, "columns_at_the_top": {"under a fifth of the way": 10, "on their way": 1, "over four fifths of the way": 13}}, "top": {"r²SCAN+rVV10": {"a_A": 3.14, "c_A": 5.02, "c_over_a": 1.599, "mean_u": 0.5156, "least_and_most_buckling_of_a_column_A": [-0.65, 0.68], "volume_per_cation_site_A3": 21.44, "by_element": {"Al": {"coordination": 3.9, "bond_A": 1.889, "bader_charge_e": 2.5}, "Mg": {"coordination": 3.9, "bond_A": 2.023, "bader_charge_e": 1.69}, "Si": {"coordination": 4.0, "bond_A": 1.782, "bader_charge_e": 3.14}, "N": {"coordination": 3.8, "bond_A": 1.883, "bader_charge_e": -2.49}}, "mean_stress_in_the_plane_GPa": 3.0}, "gap_eV": {"r²SCAN+rVV10": 3.7, "HSE06": 4.45}}}, "changes": {"from": "AlN with Mg on 8.33% of the cation sites and Si on 8.33% of the cation sites, as a (0001) film at 0% biaxial strain", "the barrier to uniform reversal by the layered hexagonal structure, in meV per formula unit": {"r²SCAN+rVV10": -74.2, "r²SCAN": -72.8, "PBEsol": -72.3, "LDA": -75.4, "HSE06": -73.5, "methods_agree_on_the_sign": "yes"}, "the barrier on the lowest free path found, in meV per formula unit": {"r²SCAN+rVV10": 0.2, "r²SCAN": 0.4, "PBEsol": 0.0, "LDA": -0.3, "HSE06": 0.4, "methods_agree_on_the_sign": "too close to tell"}, "the polarisation that reverses by the layered hexagonal structure, in μC/cm²": {"r²SCAN+rVV10": -4.8, "r²SCAN": -4.7, "PBEsol": -4.9, "LDA": -5.1, "methods_agree_on_the_sign": "yes"}}, "r²SCAN+rVV10_structure_at_the_top_by_the_layered_hexagonal_structure": {"cell_A": [[9.421, 0.0, 0.0], [0.0, 10.878, 0.0], [0.0, 0.0, 8.694]], "fractional_positions": {"Al": "0.0023 0.0000 0.9753; 0.1678 0.2476 0.9751; 0.9990 0.1685 0.2215; 0.1690 0.4187 0.2147; 0.9981 0.0001 0.4670; 0.1666 0.2528 0.4667; 0.9994 0.1664 0.7206; 0.1622 0.4118 0.7270; 0.0005 0.5003 0.9688; 0.1660 0.7527 0.9605; 0.0012 0.6658 0.2227; 0.1688 0.9153 0.2290; 0.0011 0.4999 0.4730; 0.1669 0.7472 0.4824; 0.9985 0.6663 0.7201; 0.1647 0.9200 0.7133; 0.3326 0.9992 0.9745; 0.4969 0.2514 0.9652; 0.3351 0.1666 0.2298; 0.4974 0.4203 0.2167; 0.4998 0.2527 0.4769; 0.3319 0.1636 0.7125; 0.3328 0.4998 0.9452; 0.5012 0.7483 0.9571; 0.5006 0.9136 0.2215; 0.5008 0.7462 0.4853; 0.5018 0.9194 0.7210; 0.8337 0.2521 0.9683; 0.6635 0.1693 0.2137; 0.6670 0.0003 0.4684; 0.8311 0.2490 0.4737; 0.6664 0.1646 0.7287; 0.8359 0.4158 0.7201; 0.6666 0.4997 0.9571; 0.8349 0.7487 0.9700; 0.8311 0.9173 0.2143; 0.6654 0.4996 0.4847; 0.8339 0.7526 0.4726; 0.6724 0.6689 0.7194; 0.8342 0.9184 0.7282", "Mg": "0.3354 0.9987 0.4687; 0.5023 0.4140 0.7253; 0.3322 0.6715 0.7298; 0.6650 0.0003 0.9735", "Si": "0.3346 0.6626 0.2129; 0.3325 0.5009 0.4955; 0.8329 0.4182 0.2222; 0.6669 0.6634 0.2236", "N": "0.9995 0.0005 0.2219; 0.1662 0.2531 0.2216; 0.9991 0.1693 0.4667; 0.1740 0.4235 0.4680; 0.9989 0.0028 0.7204; 0.1642 0.2486 0.7204; 0.9986 0.1681 0.9754; 0.1666 0.4169 0.9717; 0.9926 0.4951 0.2227; 0.1773 0.7426 0.2223; 0.9989 0.6649 0.4647; 0.1577 0.9101 0.4668; 0.9995 0.4994 0.7195; 0.1562 0.7546 0.7213; 0.0015 0.6649 0.9781; 0.1655 0.9161 0.9759; 0.3341 0.9996 0.2165; 0.4989 0.2554 0.2232; 0.3321 0.1761 0.4697; 0.4916 0.4256 0.4647; 0.3326 0.9978 0.7274; 0.4997 0.2410 0.7194; 0.3326 0.1671 0.9729; 0.4989 0.4209 0.9771; 0.3314 0.5076 0.2260; 0.5006 0.7344 0.2224; 0.3339 0.6574 0.4626; 0.5089 0.9071 0.4645; 0.3232 0.4966 0.7141; 0.5115 0.7517 0.7212; 0.3328 0.6647 0.9802; 0.4919 0.9085 0.9779; 0.6667 0.0020 0.2266; 0.8324 0.2615 0.2214; 0.6662 0.1694 0.4675; 0.8329 0.4170 0.4626; 0.6690 0.0002 0.7143; 0.8337 0.2518 0.7209; 0.6669 0.1779 0.9742; 0.8340 0.4194 0.9797; 0.6752 0.5024 0.2231; 0.8247 0.7443 0.2219; 0.6687 0.6641 0.4586; 0.8341 0.9162 0.4684; 0.6776 0.5052 0.7197; 0.8351 0.7502 0.7207; 0.6678 0.6646 0.9844; 0.8425 0.9111 0.9738"}}, "run_times": ["one route's r²SCAN+rVV10 relaxations and elastic bands in our DFT code, with starts and steps from PET-MAD (96 atoms): 636 s on 8 vCPUs (AMD EPYC 9755).", "a search for paths with PET-MAD, and its r²SCAN+rVV10 saddles in our DFT code, 2 runs (96 atoms): 2,800 to 8,329 s each on 16 vCPUs (AMD EPYC 9755).", "r²SCAN+rVV10 single points in our DFT code, with a search for lower electronic states and Bader charges (96 atoms): 265 s on 8 vCPUs (AMD EPYC 9755).", "the phases, bands and saddle relaxed again in r²SCAN, in our DFT code, with steps from PET-MAD (96 atoms): 471 s on 8 vCPUs (AMD EPYC 9755).", "r²SCAN single points in our DFT code, with a search for lower electronic states (96 atoms): 81 s on 8 vCPUs (AMD EPYC 9755).", "the phases, bands and saddle relaxed again in PBEsol, in our DFT code, with steps from PET-MAD (96 atoms): 266 s on 8 vCPUs (AMD EPYC 9755).", "PBEsol single points in our DFT code, with a search for lower electronic states (96 atoms): 53 s on 8 vCPUs (AMD EPYC 9755).", "the phases, bands and saddle relaxed again in LDA, in our DFT code, with steps from PET-MAD (96 atoms): 324 s on 8 vCPUs (AMD EPYC 9755).", "LDA single points in our DFT code, with a search for lower electronic states (96 atoms): 55 s on 8 vCPUs (AMD EPYC 9755).", "HSE06 single points in our DFT code, with a search for lower electronic states (96 atoms): 23 s on one H100.", "r²SCAN+rVV10 single points in our DFT code, with a search for lower electronic states and Berry phases (96 atoms): 131 s on 8 vCPUs (AMD EPYC 9755).", "r²SCAN single points in our DFT code, with a search for lower electronic states and Berry phases (96 atoms): 151 s on 8 vCPUs (AMD EPYC 9755).", "PBEsol single points in our DFT code, with a search for lower electronic states and Berry phases (96 atoms): 86 s on 8 vCPUs (AMD EPYC 9755).", "LDA single points in our DFT code, with a search for lower electronic states and Berry phases (96 atoms): 67 s on 8 vCPUs (AMD EPYC 9755)."]}